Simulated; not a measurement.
{"step": "Si3H8* → SiH3SiH2* + SiH3*", "face": "Ti₅Si₃(0001)", "about": "Part of a network of reactions for the thermal atomic layer deposition of Ti5Si3 on itself. The slab was cut from the crystal at rev-vdW-DF2's lattice (a = 7.444, c = 5.105 Å), and is 7.7 Å thick, with its lowest 53% of atoms held and Si and Ti outermost. In rev-vdW-DF2 it had the lowest surface energy of 13 endings of 3 low-index faces that aren't polar, each in its smallest cell, at chemical potentials midway between those of the film's equilibria with its two neighbouring solids. It's a magnet in rev-vdW-DF2, with up to 0.3 μB on an atom, and the learned potentials that proposed its structures take no spin. In rev-vdW-DF2's tests of this slab with Cl, CO and an adatom, a finer k-mesh than the energies' moved an energy of adsorption by up to 0.005 eV (0.2%), and more held layers by 0.08 eV (3.8%), where the percentages are of those energies' mean size. The moments lie in the slab's held underside, and the calculated crystal has none. They vary by a few μB a cell with the method and the k-mesh, at little cost in energy. r²SCAN+rVV10 would make the clean slab a stronger magnet, and 10 meV an atom lower than without spin, but that state isn't used.", "method": "Plane-wave PAW DFT in our DFT code. rev-vdW-DF2 made the structures and vibrations, from starts that learned potentials proposed, and r²SCAN+rVV10, optB88-vdW and RPBE are single points on those structures. optB88-vdW is close kin to rev-vdW-DF2, so their agreement shows little, and RPBE has no dispersion, so it binds large fragments too weakly. A star marks what is adsorbed. Each fragment is alone in its cell on a clean face, where a film that grows is crowded and rough. Energies are electronic, with no zero-point energy unless they say so. The slab is Ti54Si36, with its lowest 48 atoms held, in a cell of 1.44 nm² by 25 Å, with a dipole correction. Its k-mesh is 2×2 shifted for structures and 3×3 shifted for energies, which are extrapolated from a Gaussian smearing of 0.2 eV. Each energy had a search for lower electronic states. rev-vdW-DF2's also tested for a magnet, and the other methods have spin only where it found one. Wavenumbers are with the slab held still, so by the reduced mass the stretch of a bond to one of its atoms is too low, by up to about half where that atom is much the lighter. Reactants and products are each at their lowest found, and apart, from runs that aren't among those timed here. For a metal complex that any cycle doses, a whole silane, H2, O2, O3 and N2O, that is only among the forms in which it lands from the gas. Free molecules and solids were relaxed in rev-vdW-DF2 too, in cells and meshes of their own, and each method has one cutoff for them and the slab. Atoms count as bonded within 1.22 times the sum of their covalent radii plus 0.1 Å, and hollows of different stacking aren't told apart.", "search": "The learned potential PET-MAD began 18 scans and 40 guesses with the bonds half made, and refined the lowest, which it also tried at 24 other places. Another learned potential climbed from 32 copies of the lowest tops. DFT tried 2 of the lowest paths, and a lower one may exist. Moves between sites and conformers are taken to be faster than the step. One calculator jumped between all these structures, which is the likely cause of any warning on its trajectory's energy.", "known_errors": ["Against 15 barriers of small molecules on Ru, Rh, Ir and NiAl, derived from measurements (three are those of functionals that match molecular beams, one of them RPBE), the mean absolute error was 0.41 eV (46% of the mean size) in rev-vdW-DF2, 0.50 (55%) in r²SCAN+rVV10, 0.35 (39%) in optB88-vdW and 0.16 (18%) in RPBE. On average rev-vdW-DF2 put the 7 from the gas 0.56 eV (77%) too low, the 5 splittings on the surface 0.29 eV (31%) too low and the 3 recombinations 0.28 eV (22%) too high. In rev-vdW-DF2, 29 differences between them of over 0.2 eV (0.87 on average) were 58% off, and 86% had the right sign. So rev-vdW-DF2 missed our pass mark (0.2 eV and 25%, with differences under 50% off and 85% right in sign). RPBE met it. Trends between faces are barely tested. No measured case had a halogen, a precursor or a large ligand, or was on Mo or a silicide.", "A random 162 steps were searched again on PET-MAD alone, about three times as hard and from another seed. In rev-vdW-DF2 its top was over 0.1 eV lower (about 14% of a typical barrier) in 24, and that much higher in 11. Only 10 of the lower ones were converged saddles that lead to the products, and those were at most 0.5 eV lower.", "As a test of the program alone, VASP made r²SCAN+rVV10 single points on the same structures for 1099 steps of smaller fragments without spin. Its barriers differed from our DFT code's by a mean 0.004 eV (0.6% of their mean size), and by at most 0.03."], "outcome": "On the lowest proposed path DFT found no saddle, and its start relaxed straight to the products. The top is no stationary point: DFT relaxed it with its reacting coordinates held where PET-MAD's path was highest, and with springs on any other bond within the adsorbate that was about to part.", "top_above_the_reactants_eV": {"rev-vdW-DF2": -0.08, "r²SCAN+rVV10": -0.04, "optB88-vdW": -0.02, "RPBE": 0.19, "range": "0.27 eV, of values near zero (0.06 eV without RPBE)"}, "top_above_the_free_molecule_eV": {"rev-vdW-DF2": -2.72, "r²SCAN+rVV10": -2.78, "optB88-vdW": -2.54, "RPBE": -1.28, "range": "1.50 eV, 64% of their mean size (0.24 eV without RPBE)", "signs": "agree"}, "reaction_energy_eV": {"rev-vdW-DF2": -2.12, "r²SCAN+rVV10": -2.24, "optB88-vdW": -2.01, "RPBE": -1.74, "range": "0.50 eV, 25% of their mean size (0.23 eV without RPBE)", "signs": "agree"}, "rates": {"about": "By transition-state theory, at kT/h over the highest in free energy of the top and the two sides, with no tunnelling, diffusion or count of equivalent paths. Where two fragments meet, a constant is per site, and is to be multiplied by both coverages. The adsorbate's atoms vibrate harmonically on a rigid slab, with imaginary modes and those under 50 cm⁻¹ raised to that, which understates the entropy of what is loosely bound.", "°C": [200, 300, 400], "forward": {"rev-vdW-DF2_zero_point_change_to_the_top_eV": 0.0, "rev-vdW-DF2_prefactor_over_the_top_at_300_°C_per_s": "3.8e+11", "log10_rate_constant_per_s": {"rev-vdW-DF2": [12.5, 12.3, 12.2], "r²SCAN+rVV10": [12.0, 11.9, 11.9], "optB88-vdW": [11.7, 11.7, 11.7], "RPBE": [9.6, 9.9, 10.2], "range": [2.9, 2.4, 2.0], "range_without_RPBE": [0.8, 0.6, 0.5]}}, "backward": {"rev-vdW-DF2_zero_point_change_to_the_top_eV": -0.01, "rev-vdW-DF2_prefactor_over_the_top_at_300_°C_per_s": "1.4e+13", "log10_rate_constant_per_s": {"rev-vdW-DF2": [-8.6, -4.7, -2.0], "r²SCAN+rVV10": [-10.2, -6.1, -3.2], "optB88-vdW": [-8.1, -4.3, -1.7], "RPBE": [-7.3, -3.7, -1.2], "range": [2.9, 2.4, 2.0], "range_without_RPBE": [2.1, 1.8, 1.5]}}, "from_the_gas": {"about": "Of an ideal gas that is trapped at every collision, and then either leaves or takes this step, on 15 sites a nm².", "collisions_per_site_and_s_at_10_Pa": [8400.0, 7600.0, 7000.0], "log10_chance_per_collision": {"rev-vdW-DF2": [0.0, 0.0, 0.0], "r²SCAN+rVV10": [0.0, 0.0, 0.0], "optB88-vdW": [0.0, 0.0, 0.0], "RPBE": [0.0, 0.0, 0.0], "range": [0.0, 0.0, 0.0], "range_without_RPBE": [0.0, 0.0, 0.0]}}}, "in_rev-vdW-DF2": {"apart": {"Si3H8*": "Si to 1 Ti; H to 1 Ti (×3); Si to 3 Ti", "SiH3SiH2*": "Si to 3 Ti; H to 1 Ti (×3); Si to 1 Ti", "SiH3*": "Si to 3 Ti; H to 1 Ti (×2)"}, "along_the_path": {"top": {"eV_against_the_top_on_the_structures_mesh": 0.0, "parting_Si5–Si8_Å": 2.4, "bonded": "Si to 3 Ti; H to 1 Ti (×3); Si to 1 Ti (×2)"}, "after": {"eV_against_the_top_on_the_structures_mesh": -1.88, "parting_Si5–Si8_Å": 4.44, "bonded": "Si to 3 Ti (×2); H to 1 Ti (×4); Si to 1 Si and 1 Ti"}}, "at_the_top": {"bonds_to_the_slab_Å": {"Si1–Ti(s)": [2.59, 2.6, 2.61], "H2–Ti(s)": [1.92], "H4–Ti(s)": [1.91], "Si5–Ti(s)": [2.71], "Si8–Ti(s)": [3.1], "H11–Ti(s)": [1.91]}, "own_bonds_Å": {"Si1–H2": 1.62, "Si1–H3": 1.5, "Si1–H4": 1.62, "Si5–H6": 1.51, "Si5–H7": 1.52, "Si5–Si8": 2.4, "Si8–H9": 1.5, "Si8–H10": 1.5, "Si8–H11": 1.56}, "bader_charge_e": "not given, as its basins were doubtful", "work_function_eV": {"clean": 4.54, "with_it": 4.87}, "d_band_centre_of_the_bonded_atoms_when_clean_eV": 0.95, "moment_of_the_cell_μB": {"clean": 2.07, "with_it": 0.95}, "largest_move_of_a_slab_atom_Å": 0.13, "wavenumbers_cm-1": "51 76 102 133 181 192 219 270 289 304 372 436 525 555 585 616 635 656 666 792 848 885 1040 1260 1267 1476 1513 1870 1993 2046 2097 2110 2116", "structure_Å": "Si1 0.00 0.00 1.70; H2 -1.48 0.66 1.75; H3 0.28 0.16 3.16; H4 -0.18 -1.61 1.78; Si5 1.91 2.28 2.14; H6 2.52 1.38 3.18; H7 0.67 2.85 2.81; Si8 3.38 4.13 2.61; H9 4.23 3.72 3.78; H10 2.69 5.41 3.00; H11 4.55 4.72 1.77; Ti(s) -0.02 -1.88 -0.11; Ti(s) -1.60 0.85 -0.16; Ti(s) 1.57 0.89 -0.16; Ti(s) 4.76 4.59 -0.13"}}, "notes": ["In rev-vdW-DF2, r²SCAN+rVV10 the top lies below the reactants or the products, so the barrier is only the rise to the higher of those."], "doubts": ["Some of these results are doubtful; see the notes after them."], "notes_on_the_results": {"doubts": ["Si3H8* has no spin in r²SCAN+rVV10, which would make the slab a stronger magnet. Its energy includes rev-vdW-DF2's change with spin less the clean slab's, of -0.02 eV.", "Si3H8* had the program's warning on its electronic state: unconfirmed state.", "SiH3SiH2* has no spin in r²SCAN+rVV10, which would make the slab a stronger magnet. Its energy includes rev-vdW-DF2's change with spin less the clean slab's, of -0.01 eV.", "SiH3SiH2* had the program's warning on its electronic state: unconfirmed state.", "SiH3* has no spin in r²SCAN+rVV10, which would make the slab a stronger magnet. Its energy includes rev-vdW-DF2's change with spin less the clean slab's, of -0.02 eV.", "SiH3* had the program's warning on its electronic state: unconfirmed state.", "The top has no spin in r²SCAN+rVV10, which would make the slab a stronger magnet. Its energy includes rev-vdW-DF2's change with spin less the clean slab's, of -0.01 eV.", "The top had the program's warning on its electronic state: unconfirmed state.", "On PET-MAD the molecule broke as it landed in 62 of 112 tries, so it probably also has a faster way to split than this one."]}, "run_times": ["a search for a fragment's poses with the learned potential PET-MAD (101 atoms): 1,584 s on 16 vCPUs (Intel Xeon).", "a search for a step's saddles with the learned potential PET-MAD (101 atoms): 1,661 s on 16 vCPUs (Intel Xeon).", "rev-vdW-DF2 search for a saddle and its ends in our DFT code, with the learned potential PET-MAD choosing the steps (101 atoms): 7,888 s on 16 vCPUs (AMD EPYC).", "rev-vdW-DF2 relaxation of a slab in our DFT code (90 atoms): 360 s on 16 vCPUs (AMD EPYC).", "rev-vdW-DF2 single point on a slab in our DFT code, with a search for lower electronic states, 4 runs (90 to 101 atoms): 38 to 9,352 s each on 16 vCPUs (AMD EPYC, Intel Xeon).", "r²SCAN+rVV10 single point on a slab in our DFT code, with a search for lower electronic states, 2 runs (90 to 101 atoms): 190 to 334 s each on 16 vCPUs (AMD EPYC, Intel Xeon).", "optB88-vdW single point on a slab in our DFT code, with a search for lower electronic states (90 atoms): 889 s on 16 vCPUs (AMD EPYC).", "RPBE single point on a slab in our DFT code, with a search for lower electronic states (90 atoms): 1,175 s on 16 vCPUs (AMD EPYC).", "searches for saddles and their ends with a learned potential, and not DFT (101 atoms): 11 s on one shared H100.", "rev-vdW-DF2 single point on a slab in our DFT code, with a search for lower electronic states (101 atoms): 1,013 s on 32 vCPUs (AMD EPYC).", "optB88-vdW single point on a slab in our DFT code, with a search for lower electronic states (101 atoms): 760 s on 32 vCPUs (AMD EPYC).", "RPBE single point on a slab in our DFT code, with a search for lower electronic states (101 atoms): 554 s on 32 vCPUs (AMD EPYC).", "rev-vdW-DF2 force constants of an adsorbate by finite differences in our DFT code, 2 runs (101 atoms): 1,223 to 1,480 s each on 16 vCPUs (AMD EPYC, Intel Xeon)."]}